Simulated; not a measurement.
{"formula": "C6H4Br2ClN", "space_group": "P2_1/c", "property": "Bader charges", "method": {"name": "r²SCAN+rVV10, with Bader's analysis of the density", "program": "our DFT code", "known_error": "In our tests on over 100 crystals, our DFT code's and VASP's mean charges of an element differed by 0.01 e in the median, and by about 0.3 e at most, in perchlorates, where our DFT code's match a calculation with all the electrons."}, "notes": ["Sites are numbered by element in the order of the structure's list, and are given only where an element's atoms differ by 0.05 e or more.", "A Bader charge is not an oxidation state: in a salt it's usually smaller, and in an alloy it also counts how the atoms share the space.", "Our own script averages the atoms' charges, and gives any maximum of the density on a bond between two like atoms of a non-metal or metalloid to those atoms.", "The remaining notes are on the crystal's structure and ground state.", "In a crystal of molecules, the gap in r²SCAN+rVV10 was typically 35 to 45% narrower than by G₀W₀ in our tests."], "caution": "The crystal's structure or ground state is in some doubt; see the notes after the results.", "structure": {"cell": {"a": 13.068, "b": 3.832, "c": 16.668, "beta": 115.26}, "sites": [["C", "4e", 0.1457, 0.1833, 0.1605], ["C", "4e", 0.1664, 0.1087, 0.0876], ["C", "4e", 0.2241, 0.1172, 0.2484], ["C", "4e", 0.269, 0.5429, 0.6015], ["C", "4e", 0.3253, 0.5436, 0.7576], ["C", "4e", 0.349, 0.623, 0.6863], ["H", "4e", 0.1038, 0.1669, 0.0212], ["H", "4e", 0.1431, 0.1215, 0.81], ["H", "4e", 0.269, 0.2054, 0.3789], ["H", "4e", 0.4278, 0.7482, 0.6962], ["N", "4e", 0.2012, 0.1892, 0.3195], ["Br", "4e", 0.0031, 0.1285, 0.642], ["Br", "4e", 0.4343, 0.6657, 0.8729], ["Cl", "4e", 0.2972, 0.6438, 0.5114]], "relaxed_in": "r²SCAN+rVV10", "starting_structure": "a measured one from the Crystallography Open Database"}, "values": {"mean_charges_e": {"C": 0.09, "H": 0.27, "N": -1.23, "Br": -0.07, "Cl": -0.26}, "charges_of_unlike_sites_e": {"C1": -0.09, "C2": 0.06, "C3": 0.55, "C4": 0.07, "C5": -0.09, "C6": 0.06, "H1": 0.1, "H2": 0.44, "H3": 0.44, "H4": 0.1}, "mean_basin_volumes_Å3": {"C": 9.7, "H": 4.9, "N": 15.3, "Br": 33.3, "Cl": 28.8}}, "ground_state": {"method": "r²SCAN+rVV10", "program": "our DFT code", "energy_above_hull_meV_per_atom": 262, "magnetic_order": "none"}, "notes_on_the_results": {"notes": ["The remaining notes are on the crystal's structure and ground state.", "Its volume ends 6% smaller than in the measured structure from which it began. The calculation leaves out thermal and zero-point expansion.", "Learned potentials relaxed some other structures of this formula and put them higher, and DFT didn't calculate them, so one may still be lower."]}, "run_times": {"this_property": ["Our DFT code, r²SCAN+rVV10 single point with Bader charges (56 atoms, 56 k-points): 62 s on 16 vCPUs (Intel Xeon)."]}}